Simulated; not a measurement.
{"formula": "Ag12In3Sn", "space_group": "P4/mmm", "property": "electric field gradients and quadrupole couplings", "method": {"name": "r²SCAN", "program": "dft", "known_error": "In our tests on 74 crystals, 83 quadrupole couplings of various elements lay typically 10% from the measured ones, and within 25% four times in five, though small ones can be far off."}, "notes": ["Spin–orbit coupling is left out, which can move the gradients at and beside In and Sn. In our tests it moved some heavy elements' by next to nothing, and Bi's in Bi₂Se₃ by over half.", "The remaining notes are on the crystal's structure and ground state.", "r²SCAN puts grey tin, the reference for Sn, about 0.1 eV per atom too far below white tin, the metal (against the real difference in Mehl et al., arXiv:2010.07168). So a metal's formation energy can be about 0.1 eV too high for each Sn atom, as our fit to measured intermetallics also finds, with a wide scatter. That changes its energy above the hull only where elemental Sn is a competing phase."], "caution": "Some of these results are doubtful; see the notes after them.", "values": {"sites": null}, "structure": {"cell": {"a": 4.182, "c": 16.893}, "sites": [["Ag", "1a", 0, 0, 0], ["Ag", "1b", 0, 0, 0.5], ["Ag", "2g", 0, 0, 0.2491], ["Ag", "4i", 0, 0.5, 0.1244], ["Ag", "4i", 0, 0.5, 0.3733], ["In", "1c", 0.5, 0.5, 0], ["In", "2h", 0.5, 0.5, 0.249], ["Sn", "1d", 0.5, 0.5, 0.5]], "relaxed_in": "r²SCAN", "starting_structure": "a calculated one from the Alexandria database"}, "ground_state": {"method": "r²SCAN", "program": "dft", "energy_above_hull_meV_per_atom": 23, "magnetic_order": "none"}, "notes_on_the_results": {"notes": ["The gradients are for atoms at rest. Vzz is the tensor's principal value of largest size, in 10²¹ V/m², and η its asymmetry. C_Q is the size of eQVzz/h, for ¹¹⁵In, which has spin 9/2 and Q = +772 mb (Stone, IAEA, INDC(NDS)-0833, 2021). A site's number counts its element's sites in the structure's order. None is given as a value, since a gradient at In didn't settle.", "The gradient at In1 didn't settle, since its Vzz of about −0.54 changes by 0.77 on a coarser mesh of k-points.", "The gradient at In2 didn't settle, since its Vzz of about −0.46 changes by 0.50 on a coarser mesh of k-points.", "Vzz at other sites: Ag1 −3.09, Ag2 −1.61, Ag3 −3.22, Ag4 −2.70, Ag5 −2.58, Sn +1.25. Vzz at Sn is unsure, since it changes much with the k-points.", "At another element's site that isn't called unsure, a coarser mesh of k-points may change the gradient by up to a quarter, or by 0.04 × 10²¹ V/m² where it is small."]}, "run_times": {"this_property": ["r²SCAN single point with electric field gradients (16 atoms, 676 k-points): 16 s on 16 vCPUs (AMD EPYC).", "r²SCAN single point with electric field gradients (16 atoms, 288 k-points): 51 s on 4 vCPUs (Intel Xeon).", "Together these used 7.7 vCPU-minutes."]}}